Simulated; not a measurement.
{"formula": "SrFeC", "space_group": "P4/nmm", "property": "optical response and colour of a metal", "method": {"name": "r²SCAN+rVV10", "program": "dft", "known_error": "In our tests on 21 metals, its reflectance near 633 nm missed the measured one by 4 percentage points in the median, but by 19 to 28 in copper, TiN and AuAl₂, and in an earlier test by 38 in VN."}, "notes": ["The spectrum is that of independent particles, without local fields or spin–orbit coupling. The free electrons' damping isn't calculated, but taken as 0.1 eV. The transitions between bands are smeared by 0.1 eV, and their lifetimes, which would smooth peaks and dips, are left out.", "A reflectance is a flat surface's at normal incidence, and the colour is that of its mirror reflection in daylight. They and ε are means over polarisations. The film is free-standing and has that mean ε, and the sunlight is AM1.5G. The sphere is far smaller than the wavelength, and a value for a range is a mean over photon energy.", "These are the figures of the magnetic order that is given, and can change much with that order. The plasma energy and colour can be far off if the moments are false. Local fields would change ε most for light polarised perpendicular to its layers.", "The remaining notes are on the crystal's structure and ground state.", "r²SCAN puts the magnetic metals Cr, Fe and Co too low in energy beside many of their compounds, so one that has been made can seem unstable, most of all where that element is among its competing phases.", "r²SCAN+rVV10 can give a metal moments that are too large, or that the real one lacks, and can choose the wrong order."], "caution": "Some of these results are doubtful; see the notes after them.", "structure": {"origin_choice": 2, "cell": {"a": 3.528, "c": 8.724}, "sites": [["Sr", "2c", 0.25, 0.25, 0.29], ["Fe", "2a", 0.75, 0.25, 0], ["C", "2c", 0.25, 0.25, 0.9048]], "relaxed_in": "r²SCAN+rVV10", "starting_structure": "a calculated one from the Open Quantum Materials Database"}, "values": {"unscreened_plasma_energy_of_free_electrons_eV": null, "polarisation_of_plasmon_and_onset": "none, as they are those of the mean ε", "lowest_plasmon_eV": null, "interband_onset_eV": null, "reflectance_percent": {"450 nm": 32, "550 nm": 44, "633 nm": 50, "650 nm": 49}, "permittivity_at_633_nm": {"ε1": -1.2, "ε2": 15}, "interband_ε2": {"0.5 eV": 72, "0.75 eV": 32, "1 eV": 14, "1.25 eV": 11, "1.5 eV": 15, "2 eV": 14, "3 eV": 5.3, "5 eV": 5.4}, "plasmonic_quality_−ε1/ε2_at_633_nm": 0.08, "colour_CIELAB": {"L*": 73, "a*": 3, "b*": 16, "C*": 16}, "sunlight_absorbed_by_an_opaque_piece_percent": 55, "daylight_through_a_10_nm_film_percent": 44, "width_of_hyperbolic_range_eV": 0.0, "absorption_of_a_small_sphere_in_water_um2_per_um3": {"400 to 700 nm": 28, "700 to 1350 nm": 7.9}, "mean_interband_ε2_from_800_to_2500_nm": 23}, "ground_state": {"method": "r²SCAN+rVV10", "program": "dft", "energy_above_hull_meV_per_atom": 168, "magnetic_order": "antiferromagnetic"}, "notes_on_the_results": {"notes": ["In this method it is a semimetal, whose few free carriers depend on how the Fermi level is smeared. Their plasma energy comes out about 1.1 eV (1.3 across c and 0.7 along c), which is too rough to count as a value, and the plasmon gets none either.", "Up to 8 eV, the mean ε₂ of the transitions between bands has local peaks of 17 at 1.6 eV, 7.3 at 4.0 eV, 5.7 at 5.1 eV and 5.6 at 6.8 eV. It is already over 1 at 0.3 eV, the lowest energy that is looked at, so no onset is given.", "At 633 nm, depending on the polarisation, it reflects 52% across c and 46% along c, a contrast of 7 points by the unrounded values.", "Between 0.5 and 5 eV, a small sphere of it in water absorbs with its most prominent peak at 3.04 eV, where its cross-section for each volume is 39 μm² per μm³ and ε is 0.63 + 3.6i for the polarisation that absorbs most. The sphere's plasmon needs ε₁ near −3.5 and a small ε₂.", "From 5.66 eV to 6.38 eV, ε₁ is negative for one polarisation and positive for another, and that is the widest of several such stretches. But to count as hyperbolic it has to be larger in size than ε₂ in both, and no such range is 0.05 eV wide. Within that stretch it comes nearest at 6.16 eV, where ε is −0.57 + 4.3i across c and 4.5 + 4.9i along c."]}, "run_times": {"this_property": ["r²SCAN+rVV10 single point with independent-particle optics (6 atoms, 784 k-points, 196-point k-mesh for the optics, 84 bands, k·p interpolation between the k-points, spin-polarised): 1.7 min on 4 vCPUs (AMD EPYC)."]}}